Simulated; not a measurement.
{"series": "Core levels of the products of the adsorption of SiF2 on hydroxylated SiO₂", "what_changes": "its form and face", "about": "These values are gathered from the members' own records, and the series may have further members that aren't given here. A pair of members is compared in the methods that have both. The methods disagree on it if two put it in opposite orders, each by more than any stated margin, and it's otherwise too close to tell if one is within that margin. Signs are counted likewise. A percentage is null where the mean size is within the margin. Agreement between methods doesn't show that they're right.", "quantities": [{"quantity": "Si 2p3/2 binding energy from the clean face's vacuum level, in eV", "methods_and_checks": ["Plane-wave PAW DFT in VASP 6.6.1, as the difference of total energies with and without a core hole, corrected on a surface for the hole's periodic images. Each functional takes the same structure, which r²SCAN+rVV10 in our DFT code relaxed, mostly from a learned potential's proposal. Each element's binding energies are tied to one measured line, so the functionals' agreement on their size shows little, and it's their changes between members that test them. The runs have a frozen core, and on our test molecules r²SCAN's 2p shifts of Al, Si, P and S were on average 6 to 7% larger than all-electron PySCF's, by up to 0.6 eV, and some metals' were off by as large a share or more. A small shift whose initial- and final-state parts nearly cancel can be off by a larger one. A member with unlike atoms of an element gives the sort that its note names. Unless the quantity names an element, that atom can be of another element from one member to the next, as the one that binds comes first. Outside metals each face has its own zero, its vacuum level, so a change of binding energy between faces includes that of their potentials, and spectra wouldn't show it as it stands. Members can differ in their site and coverage, and their own records have the known errors."], "members": [{"member": "α-cristobalite SiO₂(101) with 4.9 single silanols per nm²", "note": "2p3/2 of Si in F2Si, bonded to 2 F, and to O and Si of the surface; its sort is unchecked against measurements", "r²SCAN": 108.59, "HSE06": 108.71, "PBEsol": 108.42}, {"member": "amorphous SiO₂ with 4.1 OH per nm²", "note": "2p3/2 of Si in F2Si, bonded to 2 F, and to O and Si of the surface; its sort is unchecked against measurements", "r²SCAN": 108.5, "HSE06": 108.63, "PBEsol": 108.33}], "agreement": {"margin": 0.1, "all methods": {"on_each_member's_sign": {"agree": 2, "disagree": 0}, "on_each_pair's_order": {"agree": 0, "disagree": 0, "too_close_to_tell": 1}}, "HSE06 against r²SCAN": {"on_each_member's_sign": {"agree": 2, "disagree": 0}, "on_each_pair's_order": {"agree": 0, "disagree": 0, "too_close_to_tell": 1}, "mean_difference": 0.125, "mean_absolute_difference_as_percent_of_the_mean_size": 0.1, "mean_absolute_difference_in_changes_between_members_as_percent_of_their_mean_size": null}, "PBEsol against r²SCAN": {"on_each_member's_sign": {"agree": 2, "disagree": 0}, "on_each_pair's_order": {"agree": 0, "disagree": 0, "too_close_to_tell": 1}, "mean_difference": -0.17, "mean_absolute_difference_as_percent_of_the_mean_size": 0.2, "mean_absolute_difference_in_changes_between_members_as_percent_of_their_mean_size": null}}}, {"quantity": "shift from free SiF2's Si bonded to 2 F, in eV", "methods_and_checks": ["Plane-wave PAW DFT in VASP 6.6.1, as the difference of total energies with and without a core hole, corrected on a surface for the hole's periodic images. Each functional takes the same structure, which r²SCAN+rVV10 in our DFT code relaxed, mostly from a learned potential's proposal. Each element's binding energies are tied to one measured line, so the functionals' agreement on their size shows little, and it's their changes between members that test them. The runs have a frozen core, and on our test molecules r²SCAN's 2p shifts of Al, Si, P and S were on average 6 to 7% larger than all-electron PySCF's, by up to 0.6 eV, and some metals' were off by as large a share or more. A small shift whose initial- and final-state parts nearly cancel can be off by a larger one. A member with unlike atoms of an element gives the sort that its note names. Unless the quantity names an element, that atom can be of another element from one member to the next, as the one that binds comes first. Outside metals each face has its own zero, its vacuum level, so a change of binding energy between faces includes that of their potentials, and spectra wouldn't show it as it stands. Members can differ in their site and coverage, and their own records have the known errors."], "members": [{"member": "α-cristobalite SiO₂(101) with 4.9 single silanols per nm²", "note": "2p3/2 of Si in F2Si, bonded to 2 F, and to O and Si of the surface; counted from free SiF2's Si bonded to 2 F; its sort is unchecked against measurements", "r²SCAN": -1.61, "HSE06": -1.64, "PBEsol": -1.77}, {"member": "amorphous SiO₂ with 4.1 OH per nm²", "note": "2p3/2 of Si in F2Si, bonded to 2 F, and to O and Si of the surface; counted from free SiF2's Si bonded to 2 F; its sort is unchecked against measurements", "r²SCAN": -1.7, "HSE06": -1.72, "PBEsol": -1.86}], "agreement": {"margin": 0.1, "all methods": {"on_each_member's_sign": {"agree": 2, "disagree": 0}, "on_each_pair's_order": {"agree": 0, "disagree": 0, "too_close_to_tell": 1}}, "HSE06 against r²SCAN": {"on_each_member's_sign": {"agree": 2, "disagree": 0}, "on_each_pair's_order": {"agree": 0, "disagree": 0, "too_close_to_tell": 1}, "mean_difference": -0.025, "mean_absolute_difference_as_percent_of_the_mean_size": 1.5, "mean_absolute_difference_in_changes_between_members_as_percent_of_their_mean_size": null}, "PBEsol against r²SCAN": {"on_each_member's_sign": {"agree": 2, "disagree": 0}, "on_each_pair's_order": {"agree": 0, "disagree": 0, "too_close_to_tell": 1}, "mean_difference": -0.16, "mean_absolute_difference_as_percent_of_the_mean_size": 9.7, "mean_absolute_difference_in_changes_between_members_as_percent_of_their_mean_size": null}}}, {"quantity": "F 1s binding energy from the clean face's vacuum level, in eV", "methods_and_checks": ["Plane-wave PAW DFT in VASP 6.6.1, as the difference of total energies with and without a core hole, corrected on a surface for the hole's periodic images. Each functional takes the same structure, which r²SCAN+rVV10 in our DFT code relaxed, mostly from a learned potential's proposal. Each element's binding energies are tied to one measured line, so the functionals' agreement on their size shows little, and it's their changes between members that test them. The runs have a frozen core, and on our test molecules r²SCAN's 2p shifts of Al, Si, P and S were on average 6 to 7% larger than all-electron PySCF's, by up to 0.6 eV, and some metals' were off by as large a share or more. A small shift whose initial- and final-state parts nearly cancel can be off by a larger one. A member with unlike atoms of an element gives the sort that its note names. Unless the quantity names an element, that atom can be of another element from one member to the next, as the one that binds comes first. Outside metals each face has its own zero, its vacuum level, so a change of binding energy between faces includes that of their potentials, and spectra wouldn't show it as it stands. Members can differ in their site and coverage, and their own records have the known errors."], "members": [{"member": "α-cristobalite SiO₂(101) with 4.9 single silanols per nm²", "note": "1s of F in F2Si, bonded to Si; its sort is unchecked against measurements", "r²SCAN": 692.42, "HSE06": 692.38, "PBEsol": 692.34}, {"member": "amorphous SiO₂ with 4.1 OH per nm²", "note": "1s of F in F2Si, bonded to Si; its sort is unchecked against measurements", "r²SCAN": 692.34, "HSE06": 692.31, "PBEsol": 692.27}], "agreement": {"margin": 0.1, "all methods": {"on_each_member's_sign": {"agree": 2, "disagree": 0}, "on_each_pair's_order": {"agree": 0, "disagree": 0, "too_close_to_tell": 1}}, "HSE06 against r²SCAN": {"on_each_member's_sign": {"agree": 2, "disagree": 0}, "on_each_pair's_order": {"agree": 0, "disagree": 0, "too_close_to_tell": 1}, "mean_difference": -0.035, "mean_absolute_difference_as_percent_of_the_mean_size": 0.0, "mean_absolute_difference_in_changes_between_members_as_percent_of_their_mean_size": null}, "PBEsol against r²SCAN": {"on_each_member's_sign": {"agree": 2, "disagree": 0}, "on_each_pair's_order": {"agree": 0, "disagree": 0, "too_close_to_tell": 1}, "mean_difference": -0.075, "mean_absolute_difference_as_percent_of_the_mean_size": 0.0, "mean_absolute_difference_in_changes_between_members_as_percent_of_their_mean_size": null}}}, {"quantity": "shift from free SiF2's F bonded to Si, in eV", "methods_and_checks": ["Plane-wave PAW DFT in VASP 6.6.1, as the difference of total energies with and without a core hole, corrected on a surface for the hole's periodic images. Each functional takes the same structure, which r²SCAN+rVV10 in our DFT code relaxed, mostly from a learned potential's proposal. Each element's binding energies are tied to one measured line, so the functionals' agreement on their size shows little, and it's their changes between members that test them. The runs have a frozen core, and on our test molecules r²SCAN's 2p shifts of Al, Si, P and S were on average 6 to 7% larger than all-electron PySCF's, by up to 0.6 eV, and some metals' were off by as large a share or more. A small shift whose initial- and final-state parts nearly cancel can be off by a larger one. A member with unlike atoms of an element gives the sort that its note names. Unless the quantity names an element, that atom can be of another element from one member to the next, as the one that binds comes first. Outside metals each face has its own zero, its vacuum level, so a change of binding energy between faces includes that of their potentials, and spectra wouldn't show it as it stands. Members can differ in their site and coverage, and their own records have the known errors."], "members": [{"member": "α-cristobalite SiO₂(101) with 4.9 single silanols per nm²", "note": "1s of F in F2Si, bonded to Si; counted from free SiF2's F bonded to Si; its sort is unchecked against measurements", "r²SCAN": -0.8, "HSE06": -0.74, "PBEsol": -0.88}, {"member": "amorphous SiO₂ with 4.1 OH per nm²", "note": "1s of F in F2Si, bonded to Si; counted from free SiF2's F bonded to Si; its sort is unchecked against measurements", "r²SCAN": -0.88, "HSE06": -0.8, "PBEsol": -0.94}], "agreement": {"margin": 0.1, "all methods": {"on_each_member's_sign": {"agree": 2, "disagree": 0}, "on_each_pair's_order": {"agree": 0, "disagree": 0, "too_close_to_tell": 1}}, "HSE06 against r²SCAN": {"on_each_member's_sign": {"agree": 2, "disagree": 0}, "on_each_pair's_order": {"agree": 0, "disagree": 0, "too_close_to_tell": 1}, "mean_difference": 0.07, "mean_absolute_difference_as_percent_of_the_mean_size": 8.3, "mean_absolute_difference_in_changes_between_members_as_percent_of_their_mean_size": null}, "PBEsol against r²SCAN": {"on_each_member's_sign": {"agree": 2, "disagree": 0}, "on_each_pair's_order": {"agree": 0, "disagree": 0, "too_close_to_tell": 1}, "mean_difference": -0.07, "mean_absolute_difference_as_percent_of_the_mean_size": 8.3, "mean_absolute_difference_in_changes_between_members_as_percent_of_their_mean_size": null}}}, {"quantity": "shift from the substrate's own line, of a surface atom that the species has changed, in eV", "methods_and_checks": ["Plane-wave PAW DFT in VASP 6.6.1, as the difference of total energies with and without a core hole, corrected on a surface for the hole's periodic images. Each functional takes the same structure, which r²SCAN+rVV10 in our DFT code relaxed, mostly from a learned potential's proposal. Each element's binding energies are tied to one measured line, so the functionals' agreement on their size shows little, and it's their changes between members that test them. The runs have a frozen core, and on our test molecules r²SCAN's 2p shifts of Al, Si, P and S were on average 6 to 7% larger than all-electron PySCF's, by up to 0.6 eV, and some metals' were off by as large a share or more. A small shift whose initial- and final-state parts nearly cancel can be off by a larger one. A member with unlike atoms of an element gives the sort that its note names. Unless the quantity names an element, that atom can be of another element from one member to the next, as the one that binds comes first. Outside metals each face has its own zero, its vacuum level, so a change of binding energy between faces includes that of their potentials, and spectra wouldn't show it as it stands. Members can differ in their site and coverage, and their own records have the known errors."], "members": [{"member": "α-cristobalite SiO₂(101) with 4.9 single silanols per nm²", "note": "2p3/2 of surface Si bonded to 3 O, and to Si of the species; its sort is unchecked against measurements", "r²SCAN": -0.58, "HSE06": -0.53, "PBEsol": -0.5}, {"member": "amorphous SiO₂ with 4.1 OH per nm²", "note": "2p3/2 of surface Si bonded to 3 O, and to Si of the species; its sort is unchecked against measurements", "r²SCAN": -0.89, "HSE06": -0.84, "PBEsol": -0.77}], "agreement": {"margin": 0.1, "all methods": {"on_each_member's_sign": {"agree": 2, "disagree": 0}, "on_each_pair's_order": {"agree": 1, "disagree": 0}}, "HSE06 against r²SCAN": {"on_each_member's_sign": {"agree": 2, "disagree": 0}, "on_each_pair's_order": {"agree": 1, "disagree": 0}, "mean_difference": 0.05, "mean_absolute_difference_as_percent_of_the_mean_size": 6.8, "mean_absolute_difference_in_changes_between_members_as_percent_of_their_mean_size": 0.0}, "PBEsol against r²SCAN": {"on_each_member's_sign": {"agree": 2, "disagree": 0}, "on_each_pair's_order": {"agree": 1, "disagree": 0}, "mean_difference": 0.1, "mean_absolute_difference_as_percent_of_the_mean_size": 13.6, "mean_absolute_difference_in_changes_between_members_as_percent_of_their_mean_size": 12.9}}}]}